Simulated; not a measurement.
{"formula": "Ca2PtSnO6", "space_group": "P2_1/c", "property": "refractive index and optical absorption", "method": {"name": "r²SCAN by independent particles, moved to HSE06's gap, without excitons, local fields, phonons or spin–orbit coupling", "program": "dft", "known_error": "In our tests on 54 crystals with direct gaps over 1.2 eV, it missed the refractive index measured below the gap by 3% on average, while Abbe numbers were about a quarter too high, and absorption near the edge was often only half the measured."}, "notes": ["If p, d or f levels of Pt form a band edge, spin–orbit coupling mixes them, which can brighten a weak or forbidden transition, though not one that parity forbids, and can shrink the spread between polarisations.", "If this gap lies between the filled and the empty d levels of Pt, excitations within that shell can absorb light far below it.", "The onsets share the error of HSE06's gap. We have no test on such crystals, and in our tests on nine compounds of Pd, Pt or Ir without moments, none an oxide, fluoride or chloride, HSE06 missed the measured gap by 0.3 eV on average, either way.", "Coordinates of k are in the reciprocal axes of the conventional cell.", "The remaining notes are on the crystal's structure and ground state.", "In our tests on compounds of Rh, Ir, Pd, Pt or Au with oxygen or a halogen, the gap in r²SCAN was typically 30 to 50% narrower than HSE06's, which may itself be too wide."], "caution": "Some of these results are doubtful; see the notes after them.", "values": {"refractive_index_at_long_wavelengths": 2.23, "electronic_permittivity": 4.96, "refractive_index_at_589_nm": 2.33, "refractive_index_at_589_nm_by_polarisation": {"at 47° from a": 2.32, "at 12° from c": 2.32, "along b": 2.34}, "birefringence_at_long_wavelengths": 0.019, "birefringence_at_589_nm": 0.02, "abbe_number": 14, "onset_of_direct_absorption_at_1_per_μm_eV": 3.15, "onset_above_band_gap_eV": 0.39, "onset_of_direct_absorption_at_10_per_μm_eV": 3.5, "direct_absorption_at_589_nm_per_μm": 0, "efficiency_of_an_ideal_solar_cell_0.5_μm_thick_by_direct_absorption_percent": 3.8}, "structure": {"cell": {"a": 5.456, "b": 5.64, "c": 9.451, "beta": 124.56}, "sites": [["Ca", "4e", 0.2319, 0.0589, 0.7487], ["Pt", "2a", 0, 0, 0], ["Sn", "2d", 0.5, 0, 0.5], ["O", "4e", 0.1398, 0.2014, 0.4462], ["O", "4e", 0.245, 0.6999, 0.4441], ["O", "4e", 0.3537, 0.0382, 0.2471]], "relaxed_in": "r²SCAN", "starting_structure": "a calculated one from the Alexandria database"}, "ground_state": {"method": "r²SCAN", "program": "dft", "energy_above_hull_meV_per_atom": 37, "magnetic_order": "none"}, "notes_on_the_results": {"notes": ["Every transition is moved up by 1.14 eV, which makes the least direct gap 2.76 eV, as in HSE06. That is also its band gap.", "The transition across r²SCAN's least direct gap, at the zone-boundary point k = (0.5, 0.5, −0.5), is forbidden or nearly so: its Kane energy 2|p|²/m is under 0.01 eV. The first transition at that point whose mean Kane energy is 1 eV or more lies 1.87 eV higher.", "Direct absorption that is under 1 per μm, but can still matter in a thick piece, begins at the least direct gap of 2.76 eV.", "Some polarisation reaches 1 per μm at 3.07 eV, and at 3.31 eV all of them do, a spread of 0.24 eV. The first polarisation lies nearly perpendicular to the ab plane and the last along a, 83° apart.", "Up to 10 eV, the mean ε₂, smoothed by 0.1 eV, has peaks of 2.8 at 3.8 eV, 6.2 at 5.7 eV and 4.6 at 6.9 eV.", "Sunlight (AM1.5G) offers 3.5 mA/cm² above the band gap of 2.76 eV, of which a film 500 nm thick on a mirror, with no reflection at its front, absorbs 1.7. With only the radiative loss of a perfect absorber with that gap, a film's efficiency would be 3.8%.", "Spin–orbit coupling, which is left out, narrows the least direct gap by 0.06 eV, and may move the onsets by as much. The Abbe number would be lower, with the edge so near to blue light."]}, "run_times": {"this_property": ["HSE06 single point with band energies (20 atoms, 40 k-points, bands at 4 k-points): 25 s on 16 vCPUs (AMD EPYC).", "r²SCAN single point with independent-particle optics (20 atoms, 72 k-points, 36-point k-mesh for the optics, 173 bands, k·p interpolation between the k-points): 75 s on 4 vCPUs (AMD EPYC).", "r²SCAN single point with independent-particle optics (20 atoms, 72 k-points, 1 k-point for the optics, 58 empty bands): 22 s on 4 vCPUs (AMD EPYC).", "Together these used 13 vCPU-minutes."]}}